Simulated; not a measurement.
{"formula": "BiPtTeO6", "space_group": "P-31c", "property": "surface energy and work function", "of": {"face": "(1 0 -1 0)", "termination": "Te (out of PtTe), with half a plane of O at 0.12 Å, half a plane of O at 1.40 Å, Pt (out of PtTe) at 1.54 Å and Bi2O4 at 3.08 Å beneath it as cut"}, "method": {"name": "r²SCAN on a slab", "program": "dft", "known_error": "In our r²SCAN tests, work functions were 0.2 eV too low on average and up to 0.7 (37 faces of 16 crystals), and five elements' mean surface energies within 21% of measurement; compounds' are untested."}, "notes": ["The surface stress is rough: in our test on one face of a metal, it went from 0.8 to 1.9 N/m with the mesh and the thickness.", "The cut isn't flat, but goes round some atoms.", "The cut breaks 7.5 Bi–O (2.40 Å) and 7.5 Te–O (2.01 Å) bonds per nm², for the two new faces together.", "The slab is bare and stoichiometric. A learned potential (PET-OMat) chose its cut and starting positions, from which r²SCAN relaxed it, with its middle held. A reconstruction may have been missed, and no other thickness was tried.", "The values leave out spin–orbit coupling."], "caution": "Some of these results are doubtful; see the notes after them.", "values": {"surface_energy_J_per_m2": 0.43, "work_function_eV": 5.04, "tensile_surface_stress_averaged_over_directions_N_per_m": 2.0, "outer_atoms_move_out_from_slab_middle_A": {"Te": -0.1}}, "structure": {"cell": {"a": 5.342, "c": 10.027}, "sites": [["Bi", "2b", 0, 0, 0], ["Pt", "2c", "1/3", "2/3", 0.25], ["Te", "2d", "2/3", "1/3", 0.25], ["O", "12i", -0.0051, 0.359, 0.1414]], "relaxed_in": "r²SCAN", "starting_structure": "a calculated one from the Alexandria database", "slab": {"atoms": 54, "thickness_A": 13.9, "surface_cell": {"a": 5.34, "b": 10.03, "gamma": 90.0}}}, "ground_state": {"method": "r²SCAN", "program": "dft", "energy_above_hull_meV_per_atom": 106, "magnetic_order": "none"}, "notes_on_the_results": {"notes": ["Relaxed in a learned potential, the crystal itself gains a little by distorting, which may have lowered this surface energy by up to 0.04 J/m².", "The remaining notes are on the crystal's structure and ground state.", "Spin–orbit coupling takes the ground state's density of states at the Fermi level from 0.20 to 0.28 per eV per atom."]}, "run_times": {"this_property": ["The learned potential PET-OMat, first guess at the structure, which DFT may not use (18 atoms): 8 s on 4 vCPUs (AMD EPYC).", "The learned potential PET-OMat, screening and relaxations of candidate slabs, 4 runs (at most 112 atoms): from 1.7 min (1 face) to 6.6 min (13 faces) on 16 vCPUs, summing to 15 min.", "r²SCAN relaxation in a fixed cell, 4 runs (cell with vacuum): from 59 s (54 atoms, 28 k-points, 7 steps) to 15 min (72 atoms, 21 k-points, 12 steps) on 16 vCPUs, summing to 23 min.", "r²SCAN single point, 7 runs: from 46 s (18 atoms, 1,056 k-points) to 5.5 min (54 atoms, 55 k-points, cell with vacuum) on 16 vCPUs, summing to 17 min.", "Together these used 15 vCPU-hours.", "These runs were for 4 cuts of its faces together."]}}